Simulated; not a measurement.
{"formula": "Ca2RuPtSn4", "space_group": "Amm2", "property": "Mössbauer parameters", "of": {"nucleus": "99Ru"}, "method": {"name": "r²SCAN", "program": "dft", "known_error": "In our tests its isomer shifts missed 11 measured ones by 0.06 mm/s on average, of a range of 1.9."}, "notes": ["The parameters are for atoms at rest. Velocities are for the γ ray of 89.4 keV. The coupling is eQVzz, for the excited level's tabulated quadrupole moment Q of +231 mb (Stone, IAEA, INDC(NDS)-0833, 2021).", "The isomer shift is against Ru metal, from the density at the nucleus by a straight line that is fitted to the measured shifts of 11 sites. Four of those are complex ions, which we calculated in salts of our own choice. We haven't compared this nucleus's calculated couplings with measured ones.", "Spin–orbit coupling is left out, which can move the gradients at and beside Pt and Sn. In our tests it moved some heavy elements' by next to nothing, and Bi's in Bi₂Se₃ by over half."], "values": {"sites": {"Ru": {"isomer_shift_mm_per_s": -0.52, "quadrupole_coupling_mm_per_s": -0.28, "Vzz_1e21_V_per_m2": -3.56, "asymmetry": 0.71, "Vzz_axis": "along b"}}}, "structure": {"cell": {"a": 7.571, "b": 4.352, "c": 10.93}, "sites": [["Ca", "2a", 0, 0, 0], ["Ca", "2b", 0.5, 0, 0.1344], ["Ru", "2a", 0, 0, 0.2767], ["Pt", "2b", 0.5, 0, 0.8552], ["Sn", "4c", 0.1994, 0, 0.7104], ["Sn", "4c", 0.2934, 0, 0.422]], "relaxed_in": "r²SCAN", "starting_structure": "a calculated one from the Open Quantum Materials Database"}, "ground_state": {"method": "r²SCAN", "program": "dft", "energy_above_hull_meV_per_atom": 9, "magnetic_order": "none"}, "notes_on_the_results": {"notes": ["By Löwdin's projections, Ru's d orbitals hold 7.67 electrons, and dxy + dx²−y² − (dxz + dyz)/2 − dz² is −0.09, with z along the axis of Vzz. These counts move charge from anions to cations, so they compare only between sites with like neighbours, and to about 0.03 electron. A positive imbalance makes Vzz more positive, but uneven p orbitals, which aren't counted, often outweigh it."]}, "run_times": {"this_property": ["r²SCAN single point with electric field gradients, 2 runs (8 atoms): 19 s (1,080 k-points) and 32 s (2,240 k-points) on 16 vCPUs (AMD EPYC).", "r²SCAN single point (8 atoms, 540 k-points): 40 s on 4 vCPUs (AMD EPYC).", "Together these used 16 vCPU-minutes."]}}